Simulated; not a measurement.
{"formula": "As2Te3", "space_group": "R-3m", "property": "core-level binding energy in X-ray photoemission", "of": {"line": "As 3d5/2"}, "method": {"name": "HSE06 without the valence electrons' spin–orbit coupling, with a core electron taken out of one atom in a supercell of 45 atoms, and the valence electrons relaxed (ΔSCF)", "program": "dft", "known_error": "In our tests without moments, this calculation in HSE06 put 15 measured lines of elements past Ti too low by 0.4 to 2.8 eV, so only differences between one element's crystals should be set against measurements."}, "notes": ["The hole leaves the supercell charged. The DFT code adds 0.04 eV for its periodic images, with the electrons' permittivity of 30.8 to 58.6 that it gives in r²SCAN.", "Counted from the valence band's top, an energy tells as much of that top as of the atom's charge, and a spectrum that is counted from the Fermi level would lie higher.", "If the valence band's top is mainly of the p states of Te, spin–orbit coupling would raise it, and the energy with it, by tenths of an eV.", "The energies are the calculation's own, with no measured line to set their scale. In the supercell, the DFT code's search for a lower state of the electrons was off. Satellites, vibrations and surfaces are left out.", "The remaining notes are on the crystal's structure and ground state.", "A real form can lie above another if it is made at high pressure or temperature. DFT can also misrank two forms, as r²SCAN puts rutile above anatase, and hcp Co above bcc."], "caution": "The crystal's structure or ground state is in some doubt; see the notes after the results.", "values": {"binding_energy_from_the_valence_band_top_eV": 41.31, "counted_from": "the valence band's top"}, "structure": {"cell": {"a": 4.048, "c": 29.965}, "sites": [["As", "6c", 0, 0, 0.3949], ["Te", "3a", 0, 0, 0], ["Te", "6c", 0, 0, 0.2188]], "relaxed_in": "r²SCAN+rVV10", "starting_structure": "a calculated one from the Materials Project"}, "ground_state": {"method": "r²SCAN+rVV10", "program": "dft", "energy_above_hull_meV_per_atom": 17, "magnetic_order": "none"}, "notes_on_the_results": {"notes": ["The same calculation in plain r²SCAN gives 42.17 eV. Part of that difference is the core's own, and alike in all of the element's crystals.", "The energies include +0.14 eV, by which a finer search of the k-points moves their zero in the ground state's own functional.", "The remaining notes are on the crystal's structure and ground state.", "The crystal lies 17 meV per atom above another structure of this formula, a measured one (COD 9017478) in space group C2/m, whose strongest bonds, judged by their lengths, form chains.", "In r²SCAN+rVV10, a gap as narrow as this crystal's is often half the real one, or less."]}, "run_times": {"this_property": ["HSE06 single point (5 atoms, 54 k-points): 15 s on 16 vCPUs (AMD EPYC).", "r²SCAN DFPT permittivity and Born charges with their ground state (5 atoms, 338 k-points, 800-point k-mesh for the density and further k-points of its own for the field's response): 1.8 min on 16 vCPUs (AMD EPYC).", "pydefect, image-charge correction: 1 s on 4 vCPUs (Intel Xeon).", "HSE06 ΔSCF core-level binding energy from a ground state and a spin-polarised core-hole run (45 atoms, 6 k-points): 29 min on 32 vCPUs (Intel Xeon).", "r²SCAN+rVV10 single point (5 atoms, 54 k-points): 6 s on 4 vCPUs (AMD EPYC).", "r²SCAN single point (5 atoms, 54 k-points): 6 s on 4 vCPUs (AMD EPYC).", "r²SCAN ΔSCF core-level binding energy from a ground state and a spin-polarised core-hole run (45 atoms, 6 k-points): 2.4 min on 16 vCPUs (AMD EPYC).", "Together these used 17 vCPU-hours."]}}